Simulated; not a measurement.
{"step": "H in the O vacancy → the vacancy + H on a nearby anion, in a cell of charge +1", "site": "a vacancy of O", "place": "6.3 Å into the amorphous InGa₃Zn₂O₈ from interface 2, amorphous InGa₃Zn₂O₈ over amorphous HfO₂", "stack": "amorphous HfO₂ on amorphous InGa₃Zn₂O₈", "series": ["the reactions of one O vacancy (at O122, a vacancy of O) in a stack of amorphous HfO₂ on amorphous InGa₃Zn₂O₈, by the reagent", "the step H in the O vacancy → the vacancy + H on a nearby anion, in a cell of charge +1, at the O vacancy of amorphous InGa₃Zn₂O₈ in a stack of amorphous HfO₂ on amorphous InGa₃Zn₂O₈, by its depth at interface 2, amorphous InGa₃Zn₂O₈ over amorphous HfO₂", "H in the O vacancy → the vacancy + H on a nearby anion, in a cell of charge +1, at the vacancy that O122 leaves in a stack of amorphous HfO₂ on amorphous InGa₃Zn₂O₈, and in stacks made from the same glass, by the channel's share of In among In and Ga"], "model": "The clean cell has 260 atoms and is 11.0 × 11.0 Å in the plane. It repeats 14 Å of amorphous InGa₃Zn₂O₈ and 12 Å of amorphous HfO₂, with no vacuum. The periodic stack has 14 Å of amorphous InGa₃Zn₂O₈ and 12 Å of amorphous HfO₂, with two abrupt interfaces and no hydrogen. Both glasses were melted and quenched together, with walls to keep their cations from mixing, on the learned potential NEP89, and then annealed on the learned potential PET-MAD, while a restraint kept the layers from polarising along the normal. This one was chosen from 8 that r²SCAN relaxed, by their energies, gaps, built-in fields and odd coordinations. It was quenched as InGaZnO₄, and Ga then replaced half of the In, evenly in depth and on the sites with fewer neighbours. r²SCAN aged it by keeping whichever of 601 local disturbances lowered it, and relaxed its atoms and its period at a fixed area. The glass rearranged on that replacement, with atoms moving by up to 2.3 Å, so a site may have other neighbours than in the InGaZnO₄ stack. It is one model of many possible local structures.", "method": "Plane-wave PAW DFT in our DFT code, with waves that fade out about a cutoff of 510 eV and end at 561, the one k-point (¼, ¼, ¼) and 0.01 eV of Gaussian smearing. A model of springs sketched routes for this step, with its possible partners and the sides from which they meet. A learned potential followed those, and proposed 4 routes. The meta-GGA r²SCAN took a single point at each one's top, and relaxed the ends of the lowest 1, with all atoms free in a fixed lattice. It ran a climbing-image nudged elastic band of five inner images on 1 of them. The screened hybrid HSE06 then relaxed that route's ends and band again. The values in the double range-separated hybrid HISS are single points on HSE06's structures. A charge's periodic images are removed by this study's own solution of Komsa and Pasquarello's model for layered dielectrics. A band edge is the bulk's in the same functional, lined up by the potential in its layer. Every functional's start, top and end were solved with a search for lower electronic states. This is one step at one site of one model, and another mechanism can be lower. The energies have no vibrations, tunnelling or temperature.", "known_errors": "Against 10 measured activation energies of H₂'s reaction with dangling bonds and of the H's loss, with zero-point terms, HSE06 was 0.35 eV off on average (16% of their size). That missed our marks, but beat predicting no change between like cases. The others' mean misses were: HISS 0.36 eV (17%), r²SCAN 0.39 eV (18%). At the Si and Ge of a channel, its barriers counted from H₂ in the gas were on average 0.33 eV too low (21%), and its energies to free an H atom 0.48 eV too high (18%). Some of the measured barriers count from H₂ dissolved in the oxide, which could move that first error by 0.1 eV (6%) either way. Those are all in Si, SiGe, SiC or SiO₂, and no other material's, passivant's or step's energy was checked. In 162 cases drawn at random, a wider search from another seed found a top over 0.1 eV lower in r²SCAN for 11, by up to 1.05 eV (65% of its barrier). In 124 cases, VASP's r²SCAN barrier on the same structures differed by 0.01 eV on average (0.9%).", "conventions": "The reaction energy is the end's less the start's. Each is this route's own local minimum, with the reactants or the products side by side, and their lowest form can lie well under it. Atoms keep their numbers in the clean stack, but for added ones and the site's own H, which follow those, and z runs across the layers. Each near atom is given in one periodic image, so a bond may cross the cell's edge. An IAO charge is an atom's charge in our DFT code's intrinsic atomic orbitals. This thin cell's gap is wider than the bulk's, so it can hold a carrier on atoms that it would leave in a thick layer.", "bonds_in_HSE06": {"broken": ["Ga17–H261", "In38–O123", "Zn47–H261"], "formed": ["Ga16–Ga17", "Ga17–Zn47", "Ga36–O102", "O123–H261"]}, "barrier_eV": {"HSE06": 1.31, "HISS": 1.56, "r²SCAN": 1.24}, "reverse_barrier_eV": {"HSE06": 2.01, "HISS": 2.09, "r²SCAN": 1.87}, "reaction_energy_eV": {"HSE06": -0.7, "HISS": -0.53, "r²SCAN": -0.63}, "agreement_of_the_functionals": {"spread_of_the_barrier": "0.32 eV, or 24% of HSE06's barrier", "all_give_the_reaction_energy_one_sign": true}, "paths": {"HSE06": {"distance_along_it_angstrom": [0.0, 0.84, 1.72, 2.4, 3.12, 3.85, 4.55], "uncorrected_energy_eV": [0.0, 0.21, 1.33, 0.6, 0.05, -0.55, -0.69], "lengths_angstrom": {"Ga16–Ga17": [3.39, 3.43, 3.4, 3.39, 3.07, 2.66, 2.58], "Ga16–H261": [2.26, 2.4, 2.19, 2.18, 2.26, 2.29, 2.29], "Ga17–Zn47": [3.02, 2.92, 2.61, 2.48, 2.47, 2.59, 2.65], "Ga17–H261": [1.62, 1.61, 2.02, 2.64, 3.13, 3.48, 3.66], "Ga36–O102": [2.51, 2.62, 2.67, 2.65, 2.54, 2.38, 2.2], "In38–O123": [2.44, 2.73, 3.05, 2.99, 2.91, 2.86, 2.84], "Ga40–H261": [3.39, 3.21, 2.96, 2.76, 2.59, 2.55, 2.58], "Zn47–H261": [1.86, 1.84, 1.93, 2.14, 2.27, 2.4, 2.48], "O123–H261": [2.73, 2.33, 1.35, 0.98, 0.98, 1.0, 1.0]}}, "r²SCAN": {"distance_along_it_angstrom": [0.0, 0.82, 1.71, 2.47, 3.11, 3.88, 4.63], "uncorrected_energy_eV": [0.0, 0.2, 1.26, 0.57, 0.15, -0.45, -0.62], "lengths_angstrom": {"Ga16–Ga17": [3.42, 3.45, 3.45, 3.46, 3.2, 2.72, 2.59], "Ga16–H261": [2.31, 2.42, 2.22, 2.21, 2.27, 2.3, 2.29], "Ga17–Zn47": [3.0, 2.9, 2.57, 2.44, 2.43, 2.53, 2.61], "Ga17–H261": [1.62, 1.6, 2.02, 2.71, 3.13, 3.48, 3.68], "Ga36–O102": [2.5, 2.64, 2.69, 2.66, 2.54, 2.38, 2.19], "In38–O123": [2.42, 2.69, 3.02, 2.96, 2.88, 2.83, 2.8], "Ga40–H261": [3.38, 3.23, 2.97, 2.76, 2.62, 2.57, 2.6], "Zn47–H261": [1.83, 1.81, 1.89, 2.13, 2.27, 2.4, 2.48], "O123–H261": [2.75, 2.35, 1.37, 0.99, 0.98, 1.0, 1.01]}}}, "hydrogen's_vibrations_in_r²SCAN": {"moving_atoms_with_all_others_held": ["H261"], "harmonic_modes_per_cm": {"start": [659, 891, 1720], "top": ["1281i", 955, 1249], "end": [991, 1366, 2769]}, "zero_point_energy_to_add_eV": {"barrier": {"H": -0.066, "D": -0.047}, "reverse_barrier": {"H": -0.181, "D": -0.128}, "reaction_energy": {"H": 0.115, "D": 0.081}}}, "rates": {"about": "Estimates as (kT/h) exp(−barrier/kT), with any zero-point term above, and with no entropy or tunnelling. They are for atoms that already lie as at that end, so the supply of a reactant isn't in them. A barrier under 0.15 eV has none, nor has a path with no top between its ends, or an end that is held or that lies over a dip. The isotope ratio is from the harmonic partition functions of the modes above. An error of 0.1 eV is a factor of 18 at 125 °C, and of 6 at 400 °C.", "forward at 125 °C": {"log10_per_second": {"HSE06": -2.8, "HISS": -6.0, "r²SCAN": -1.9}, "spread_in_decades": 4.1, "rate_over_that_with_D_for_every_moving_H": 1.9}, "forward at 400 °C": {"log10_per_second": {"HSE06": 3.8, "HISS": 2.0, "r²SCAN": 4.4}, "spread_in_decades": 2.4, "rate_over_that_with_D_for_every_moving_H": 1.6}, "reverse at 125 °C": {"log10_per_second": {"HSE06": -10.2, "HISS": -11.2, "r²SCAN": -8.5}, "spread_in_decades": 2.7, "rate_over_that_with_D_for_every_moving_H": 4.6}, "reverse at 400 °C": {"log10_per_second": {"HSE06": -0.5, "HISS": -1.1, "r²SCAN": 0.5}, "spread_in_decades": 1.6, "rate_over_that_with_D_for_every_moving_H": 2.5}}, "electrons_in_HSE06": {"gap of amorphous InGa₃Zn₂O₈, eV": 2.86, "start": {"iao_charges": {"H261": -0.26, "Ga17": 0.92, "Ga16": 1.09, "Ga40": 1.07, "Zn47": 1.53, "O123": -0.79}}, "top": {"iao_charges": {"H261": 0.1, "Ga17": 0.56, "Ga16": 1.12, "Ga40": 1.06, "Zn47": 1.49, "O123": -0.77}, "localised orbitals over the valence edge of amorphous InGa₃Zn₂O₈": [{"eV": 0.43, "spin": "both", "filling": 1.0, "largest_shares": {"H261": 0.18, "O123": 0.15, "Ga17": 0.14, "Zn47": 0.08}}]}, "end": {"iao_charges": {"H261": 0.36, "Ga17": 0.57, "Ga16": 0.79, "Ga40": 1.05, "Zn47": 1.5, "O123": -0.72}, "localised orbitals over the valence edge of amorphous InGa₃Zn₂O₈": [{"eV": 0.24, "spin": "both", "filling": 1.0, "largest_shares": {"Ga17": 0.19, "Ga16": 0.14, "Zn47": 0.09, "O121": 0.08}}]}}, "ends_in_HSE06": {"start": [{"atom": "H261", "bonds_angstrom": {"Ga17": 1.623, "Zn47": 1.862}, "bond_angles_degrees": [119.9]}, {"atom": "Ga17", "bonds_angstrom": {"H261": 1.623, "O236": 1.834, "O65": 1.835, "O121": 1.845}, "bond_angles_degrees": [88.4, 109.1, 111.5, 114.2, 114.4, 117.0]}, {"atom": "Ga16", "bonds_angstrom": {"O123": 1.742, "O118": 1.773, "O260": 1.797}, "bond_angles_degrees": [109.3, 124.8, 125.6]}, {"atom": "Ga40", "bonds_angstrom": {"O68": 1.811, "O77": 1.83, "O134": 1.835, "O206": 1.961}, "bond_angles_degrees": [84.9, 91.3, 102.4, 115.7, 128.7, 128.8]}, {"atom": "Zn47", "bonds_angstrom": {"H261": 1.862, "O68": 1.866, "O105": 1.933, "O211": 1.992}, "bond_angles_degrees": [94.3, 96.8, 103.5, 109.0, 127.8, 127.9]}, {"atom": "O123", "bonds_angstrom": {"Ga16": 1.742, "Ga22": 1.833, "In38": 2.437}, "bond_angles_degrees": [96.2, 123.8, 129.9]}], "end": [{"atom": "H261", "bonds_angstrom": {"O123": 1.001}}, {"atom": "Ga17", "bonds_angstrom": {"O236": 1.874, "O121": 1.888, "O65": 1.898, "Ga16": 2.578, "Zn47": 2.653}}, {"atom": "Ga16", "bonds_angstrom": {"O118": 1.819, "O260": 1.832, "O123": 1.864, "Ga17": 2.578}, "bond_angles_degrees": [96.1, 102.8, 109.5, 111.7, 114.2, 120.6]}, {"atom": "Ga40", "bonds_angstrom": {"O77": 1.813, "O134": 1.836, "O68": 1.838, "O206": 1.918}, "bond_angles_degrees": [85.8, 94.0, 105.6, 115.0, 123.0, 130.3]}, {"atom": "Zn47", "bonds_angstrom": {"O68": 1.933, "O105": 1.953, "O211": 2.0, "Ga17": 2.653}, "bond_angles_degrees": [101.5, 104.0, 109.0, 109.4, 111.4, 121.0]}, {"atom": "O123", "bonds_angstrom": {"H261": 1.001, "Ga16": 1.864, "Ga22": 1.943}, "bond_angles_degrees": [91.4, 102.0, 140.2]}]}, "near_atoms_in_HSE06_angstrom": {"start": {"H261": [0.21, 0.57, 0.63], "O123": [-0.9, -1.22, -1.1], "Zn47": [1.43, -0.7, 1.25], "Ga17": [0.44, 2.14, 0.98], "Ga16": [-1.81, -0.19, -0.03], "O68": [1.67, -1.49, -0.43], "Ga40": [2.18, -0.56, -1.89], "Ga22": [-0.79, -3.04, -0.92], "O260": [-2.22, -0.59, 1.67], "O105": [0.37, -1.35, 2.73], "O118": [-2.63, 1.31, -0.5], "O236": [1.48, 2.89, -0.33], "O65": [-1.16, 3.0, 1.26], "O134": [1.16, 0.01, -3.31], "O101": [-0.04, -3.52, 0.71], "O121": [1.79, 2.47, 2.18], "O250": [-0.66, 1.18, 3.41], "O77": [3.26, 0.89, -1.58], "O203": [-2.5, -0.13, -2.91], "O228": [0.02, -3.06, -2.71], "In38": [-0.72, -1.19, -3.53], "Ga18": [3.0, -2.8, -0.49], "O69": [-2.37, -3.76, -1.57], "O206": [3.72, -1.76, -1.91], "Zn56": [-4.23, 1.43, 0.66], "Zn44": [3.0, 0.04, -4.55], "In24": [5.2, -0.1, -1.69], "Ga36": [-4.12, -3.9, -2.24], "O102": [4.76, -4.17, -3.55]}, "top, those over 0.1 Å from the start": {"H261": [0.0, 0.0, 0.0], "O123": [-0.73, -0.92, -0.67], "Zn47": [1.38, -0.6, 1.21], "Ga17": [0.45, 1.8, 0.8], "Ga16": [-2.18, -0.22, 0.06], "Ga22": [-0.65, -2.81, -0.85], "O260": [-2.37, -0.61, 1.78], "O118": [-2.84, 1.29, -0.51], "O236": [1.42, 2.86, -0.41], "O65": [-1.13, 2.8, 1.19], "O121": [1.79, 2.35, 2.06], "O203": [-2.41, -0.19, -2.84], "O228": [0.08, -2.86, -2.65], "In38": [-0.68, -1.15, -3.71], "O69": [-2.28, -3.44, -1.52], "Zn56": [-4.42, 1.49, 0.71], "Ga36": [-4.02, -3.81, -2.15]}, "end, those over 0.1 Å from the start": {"H261": [0.15, -1.33, -0.69], "O123": [-0.84, -1.29, -0.84], "Zn47": [1.37, -0.45, 1.28], "Ga17": [0.39, 1.98, 0.85], "Ga16": [-1.33, 0.15, 0.25], "O68": [1.62, -1.33, -0.42], "Ga40": [2.25, -0.47, -1.92], "Ga22": [-0.96, -3.23, -0.89], "O260": [-2.2, -0.48, 1.73], "O236": [1.39, 2.95, -0.4], "O121": [1.78, 2.39, 2.06], "O250": [-0.68, 1.2, 3.5], "O203": [-2.37, -0.21, -2.91], "In38": [-0.67, -1.24, -3.67], "Ga18": [2.92, -2.73, -0.45], "O69": [-2.53, -3.72, -1.62], "Zn56": [-4.1, 1.35, 0.69], "Ga36": [-4.29, -3.94, -2.31], "O102": [4.85, -4.15, -3.45]}}, "run_times": ["r²SCAN relaxation in our DFT code (260 atoms): 227 s on 16 vCPUs (AMD EPYC).", "r²SCAN single point with a search for lower states in our DFT code, 4 runs (260 atoms): 185 to 368 s each on 32 vCPUs (AMD EPYC, Intel Xeon).", "sketches of the reaction's routes from a model of springs: 6 s on 2 vCPUs (AMD EPYC).", "searches for saddles and their ends with a learned potential, and not DFT (260 atoms): 59 s on one shared H100.", "r²SCAN single point in our DFT code, 4 runs (260 atoms): 68 to 145 s each on 16 vCPUs (AMD EPYC, Intel Xeon).", "r²SCAN relaxation of a reaction's end in our DFT code, 2 runs (260 atoms): 319 to 507 s each on 16 vCPUs (Intel Xeon).", "r²SCAN elastic band in our DFT code (260 atoms): 1,021 s on 32 vCPUs (Intel Xeon).", "HSE06 relaxation in our DFT code (260 atoms): 405 s on 32 vCPUs (AMD EPYC).", "HSE06 single point with a search for lower states in our DFT code (260 atoms): 1,134 s on 32 vCPUs (AMD EPYC).", "HSE06 relaxation of a reaction's end in our DFT code, 2 runs (260 atoms): 20 to 26 s each on one H200.", "HSE06 elastic band in our DFT code (260 atoms): 140 s on one H200.", "HSE06 single point with a search for lower states in our DFT code, 3 runs (260 atoms): 61 to 62 s each on one H200.", "HISS single point with a search for lower states in our DFT code, 3 runs (260 atoms): 76 to 89 s each on one H200.", "HISS single point with a search for lower states in our DFT code (260 atoms): 1,857 s on 32 vCPUs (Intel Xeon).", "r²SCAN displacements of hydrogen in our DFT code, 3 runs (260 atoms): 239 to 529 s each on 16 vCPUs (AMD EPYC, Intel Xeon)."]}